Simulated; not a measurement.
{"formula": "PdBr3", "space_group": "C2/c", "property": "spin–orbit splittings at the band edges", "method": {"name": "r²SCAN with spin–orbit coupling", "program": "dft", "known_error": "In our tests on 11 semiconductors with no atom heavier than tellurium, r²SCAN's split-off energies were typically 5% under the measured ones (in Carrier and Wei, arXiv:cond-mat/0403409), while its gaps are usually too narrow, and its spin splittings have had only one test against measurement (Sakano et al., arXiv:1205.3005)."}, "notes": ["The bands, and so the gap, were made self-consistent with spin–orbit coupling, with no atom moved.", "The crystal has an inversion, which with time reversal keeps every level twofold, so no band's spins are split.", "Coordinates of k are in the reciprocal axes of the conventional cell."], "caution": "The crystal's structure or ground state is in some doubt; see the notes after the results.", "structure": {"cell": {"a": 6.276, "b": 11.047, "c": 12.227, "beta": 100.75}, "sites": [["Pd", "4c", 0.25, 0.25, 0], ["Pd", "4e", 0, 0.5885, 0.25], ["Br", "8f", 0.1111, 0.2484, 0.6203], ["Br", "8f", 0.1312, 0.4287, 0.1367], ["Br", "8f", 0.1417, 0.0929, 0.1227]], "relaxed_in": "r²SCAN+rVV10", "starting_structure": "a guess, made by putting other elements into another crystal's structure, and relaxing or resizing it with learned potentials"}, "values": {"r²SCAN_gap_without_the_coupling_eV": 0.49, "r²SCAN_gap_with_the_coupling_eV": 0.48, "valence_top_at": "zone-boundary point k = (0, 1, 0)", "conduction_bottom_at": "zone-boundary point k = (0, 1, 0)", "valence_spin_splitting_meV": 0, "valence_spin_splitting_coefficient_α_eV_Å": 0, "conduction_spin_splitting_meV": 0, "conduction_spin_splitting_coefficient_α_eV_Å": 0}, "ground_state": {"method": "r²SCAN+rVV10", "program": "dft", "energy_above_hull_meV_per_atom": 0, "magnetic_order": "none"}, "notes_on_the_results": {"notes": ["Without the coupling, neither edge is a threefold level that lies clear of the other bands, so no split-off energy is given.", "The remaining notes are on the crystal's structure and ground state.", "In r²SCAN+rVV10, a gap as narrow as this crystal's is often half the real one, or less."]}, "run_times": {"this_property": ["r²SCAN single point (16 atoms, 24 k-points): 13 s on 4 vCPUs (Intel Xeon).", "r²SCAN single point (16 atoms, 108 k-points): 19 s on 16 vCPUs (Intel Xeon).", "r²SCAN single point with band energies, 2 runs (16 atoms, 60 k-points): 12 s (bands at 39 k-points) and 31 s (bands at 119 k-points) on 16 vCPUs (Intel Xeon).", "r²SCAN+SOC single point with band energies (16 atoms, 40 k-points, with a search for the band edges over many further k-points): 29 s on 16 vCPUs (Intel Xeon).", "Together these used 25 vCPU-minutes."]}}